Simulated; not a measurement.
{"formula": "BaMnGa2Ge", "space_group": "P4/mmm", "property": "magnetocrystalline anisotropy and orbital moments", "method": {"name": "r²SCAN with spin–orbit coupling, in the projected form, by second variation, summed by tetrahedra", "program": "dft", "known_error": "On 20 ferromagnetic metals in our tests, given their measured structures and orders, it had the measured easy direction for 16 and the anisotropy constant within a factor of two for 10, but another order can reverse its sign. r²SCAN has no unique form for spins that can tilt. On 60 random magnets with small cells, in the DFT code but with smearing, older PAW data and coarser k-meshes, the spin–orbit part in its multicollinear form, which we trust less, differed from the projected form's by a median of 21%, and had the other sign for 6. In the projected form, second variation came within 10% of self-consistent runs for 56 of the 58 of those that had both."}, "notes": ["The anisotropy is for 0 K, and includes the dipolar energy. We haven't tested the orbital moments against measurements.", "The remaining notes are on the crystal's structure and ground state.", "r²SCAN can give a metal moments that are too large, or that the real one lacks, and can choose the wrong order."], "structure": {"cell": {"a": 4.819, "c": 4.758}, "sites": [["Ba", "1a", 0, 0, 0], ["Mn", "1d", 0.5, 0.5, 0.5], ["Ga", "2e", 0, 0.5, 0.5], ["Ge", "1c", 0.5, 0.5, 0]], "relaxed_in": "r²SCAN", "starting_structure": "a calculated one from the Alexandria database"}, "values": {"anisotropy_constant_MJ_per_m3": -0.085, "anisotropy_energy_meV_per_magnetic_atom": -0.059, "easy_plane_at_right_angles_to": "c", "direction_is_clear_of_the_k_point_error": true, "orbital_moments_μB": {"spins along c": {"Mn": 0.014}, "spins along a": {"Mn": 0.02}}}, "ground_state": {"method": "r²SCAN", "program": "dft", "energy_above_hull_meV_per_atom": 161, "magnetic_order": "antiferromagnetic"}, "notes_on_the_results": {"notes": ["In the calculated order, spins are opposed in all of the Mn–Mn pairs at 4.76 Å and in all at 4.82 Å. The real crystal's pattern can be another.", "Spin–orbit coupling is added to the collinear state by second variation. In r²SCAN the spin moments within atomic spheres are Mn ±2.50 μB.", "The spins lie in the plane at right angles to c. Along c they cost 0.059 meV per magnetic atom more, so K = −0.085 MJ/m³, to within about 0.004 from the k-points and how they are summed.", "In meV per magnetic atom, the energy along a less that along c is made of −0.055 from spin–orbit coupling in second variation with smearing, −0.004 from removing the smearing and +0.000 from the dipolar fields between the atoms (without a sample's shape). Half the change in each element's spin–orbit energy is Ba −0.089, Mn −0.015, Ga −0.053, Ge +0.101. That splits what two elements cause together equally between them, and would add up to the first part if second order were exact.", "Orbital moments are means over a site's atoms, projected on orthogonalised (Löwdin) atomic orbitals, in second variation, and positive where parallel to the atom's spin.", "The dipolar part is summed over the spin density of the run without spin–orbit coupling. It leaves out each atom's field on itself, taking an atom to be all the points that lie nearest to it.", "In its projected form, r²SCAN sees the spin density only along the direction that is being tested, so a tilt of the spins away from that direction has no exchange field.", "The finest k-mesh has 1,728 points. The directions' energies are summed on it by tetrahedra, which have no smearing but converge more slowly with the k-mesh. The density, the spin and orbital moments and the elements' shares have a Gaussian smearing of 0.1 eV. The PAW data and the cutoff, of 528 eV, are the defaults of the DFT code."]}, "run_times": {"this_property": ["r²SCAN single point (10 atoms, 6×6×6 k-mesh, spin-polarised): 15 s on 4 vCPUs (Intel Xeon).", "NumPy and SciPy, dipolar sum over the spin density: 4 s on 4 vCPUs (Intel Xeon).", "r²SCAN single point with force-theorem magnetic anisotropy, continued from the converged state (10 atoms, 6×6×6 k-mesh, 12×12×12 k-mesh for the non-self-consistent bands, spin-polarised): 2.2 min on 4 vCPUs (Intel Xeon).", "Together these used 10 vCPU-minutes."]}}